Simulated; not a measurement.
{"formula": "AgInTeS", "space_group": "Cc", "property": "relaxed structure and formation energy", "method": {"name": "r²SCAN+rVV10", "program": "dft", "known_error": "On compounds with a large volume per atom in our tests, it missed measured formation enthalpies by 0.06 eV per atom and volumes by 1.7% on average. Its competing phases and elements may have used one too. Put on one zero, their energies agreed within 0.13 meV per atom in nine of ten, but about one magnetic run in fifty ended in another state."}, "notes": ["A learned potential took the relaxation's first steps, and DFT finished it. No distortion of lower symmetry was looked for, except any that an order of spins or orbitals brings, so the crystal may be unstable against one.", "The values with spin–orbit coupling rest on a further run, with no atom moved. All the others leave it out.", "The hull is built from a list of measured and predicted phases of these elements, in the same method. Most of those were relaxed by a learned potential and then loosely by DFT, which in a few left the potential's cell as it was.", "In our tests the cohesive energies of 22 transition metals missed by 0.4 eV per atom on average, and a compound carries its elements' errors in proportion.", "The formation energy is relative to fcc Ag, fcc In, trigonal Te and orthorhombic S₈.", "Our list of phases has no other structure of this formula, so none was compared.", "r²SCAN+rVV10 puts Cu's and Ag's filled d levels too high, so such a compound's gap is typically 0.6 to 1.1 eV too narrow, and can close."], "caution": "Some of these results are doubtful; see the notes after them.", "values": {"formation_energy_eV_per_atom": -0.423, "energy_above_hull_meV_per_atom": 34, "cohesive_energy_eV_per_atom": 3.27, "band_gap_eV": 0.65, "gap_is_direct": true, "least_direct_gap_eV": 0.65, "density_g_per_cm3": 5.58, "volume_Å3_per_atom": 28.43, "magnetic_order": "none", "formation_energy_with_spin_orbit_eV_per_atom": -0.419, "band_gap_with_spin_orbit_eV": 0.6, "least_direct_gap_with_spin_orbit_eV": 0.6, "dimensions_of_bonding": 3, "is_polar": true, "nearest_neighbours_Å": {"In–S": 2.5, "Ag–S": 2.52, "In–Te": 2.78}, "neighbours": {"Ag": "2 S at 2.52 and 2.55 Å and 2 Te at 2.78 and 2.82 Å [AgS₂Te₂ tetrahedron, angles 97 to 122°]", "In": "2 S at 2.50 and 2.51 Å (113° apart) and 2 Te at 2.78 and 2.79 Å [InS₂Te₂ tetrahedron, angles 105 to 113°]", "Te": "2 In at 2.78 and 2.79 Å and 2 Ag at 2.78 and 2.82 Å", "S": "2 In at 2.50 and 2.51 Å and 2 Ag at 2.52 and 2.55 Å"}, "lowest_mixture_of_other_formulas": [{"formula": "AgIn5S8", "space_group": "F-43m", "share_of_atoms": 0.438, "formation_energy_eV_per_atom": -0.731, "structure_is_from": "the Materials Project"}, {"formula": "AgInTe2", "space_group": "I-42d", "share_of_atoms": 0.375, "formation_energy_eV_per_atom": -0.325, "structure_is_from": "the Materials Project"}, {"formula": "Ag2Te", "space_group": "P2_1/c", "share_of_atoms": 0.188, "formation_energy_eV_per_atom": -0.081, "structure_is_from": "the Materials Project"}], "energy_above_that_mixture_meV_per_atom": 34}, "structure": {"cell": {"a": 8.691, "b": 8.729, "c": 7.32, "beta": 124.99}, "sites": [["Ag", "4a", 0, 0.1568, 0], ["In", "4a", 0.0345, 0.3861, 0.5001], ["Te", "4a", 0.1433, 0.1172, 0.7469], ["S", "4a", 0.1464, 0.3856, 0.2531]], "relaxed_in": "r²SCAN+rVV10", "before_relaxation": {"source": "a calculated one from the Open Quantum Materials Database", "space_group": "Cc", "cell": {"a": 8.84, "b": 8.846, "c": 7.433, "beta": 125.01}, "sites": [["Ag", "4a", 0, 0.1459, 0], ["In", "4a", 0.0367, 0.3891, 0.4989], ["Te", "4a", 0.1467, 0.1215, 0.7502], ["S", "4a", 0.1449, 0.3811, 0.2487]]}}, "notes_on_the_results": {"notes": ["With a gap as narrow as this crystal's, r²SCAN+rVV10 can put the wrong valley lowest, as it does in Ge.", "Through its 2 Te and 2 S, Ag shares corners with 4 Ag (Ag–S/Te–Ag 108 to 109°) and 8 In. Through its 2 Te and 2 S, In shares corners with 8 Ag and 4 In (In–S/Te–In 106 to 113°).", "No moments survive from a start with parallel spins.", "The band gap is direct, at Γ."]}, "run_times": {"relaxation_and_ground_state": ["The learned potential PET-MAD, first guess at the structure, which DFT may not use (8 atoms): 11 s on 4 vCPUs (AMD EPYC).", "r²SCAN+rVV10 single point, 3 runs (8 atoms): from 13 s (60 k-points) to 27 s (180 k-points) on 4 vCPUs (AMD EPYC), summing to 54 s.", "r²SCAN+rVV10 single point (8 atoms, 6×6×6 k-mesh): 12 s on 16 vCPUs (AMD EPYC).", "r²SCAN+rVV10 relaxation (8 atoms, 75 k-points, 7 steps): 13 s on 16 vCPUs (AMD EPYC).", "r²SCAN+rVV10 single point with band energies (8 atoms, 5×5×5 k-mesh, bands at 171 k-points): 19 s on 16 vCPUs (AMD EPYC).", "r²SCAN+rVV10 single point with band energies (8 atoms, 5×5×5 k-mesh, bands at 5 k-points): 20 s on 4 vCPUs (AMD EPYC).", "r²SCAN+rVV10+SOC single point with band energies (8 atoms, 60 k-points, bands at 9 k-points): 13 s on 16 vCPUs (AMD EPYC).", "Together these used 21 vCPU-minutes."]}}